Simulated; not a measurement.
{"formula": "CaLaNi2", "space_group": "R3m", "property": "orbital make-up of the electronic states", "method": {"name": "r²SCAN+rVV10, with Löwdin's projections of the states", "program": "our DFT code", "known_error": "In our tests on 61 crystals, our DFT code and VASP agreed within 0.05 eV on a centre and 1 point on a share nine times in ten, but another choice of orbitals often changes a share by 10 to 60% of itself, and typically moves a centre by 0.1 eV, or by 0.3 for an early metal's d and 0.7 for a metal's p."}, "notes": ["Our DFT code projects the states on free atoms' orbitals, made orthogonal by Löwdin's method, and our own script averages over energy, so counts and shares are approximate.", "A shell's centre is the mean energy of the middle 80% of its filled states, over all its element's atoms, and its marks are the means around their 10% and 90% points. Its count includes its share of the bonds, so a formally empty shell has one too.", "Energies are from the Fermi level, and states are counted down to −12 eV, or −17 for La 5d. A shell may have gaps between its marks, so its centre is a mean and needn't be a level. Weight in a distant band can pull a mark far out, and the centre too.", "Densities of states are of both spins, and are converged to about 5%, except beside narrow peaks and in dips. Those at the Fermi level are averaged over about 0.1 eV, so beside a steep edge they take in its tail.", "The rest of the states lies in shells that aren't named, such as most elements' outer s, or in no orbital, as between the atoms. Most metals' empty p shells aren't projected on, so their neighbours' counts and shares take in part of that weight.", "The empty d shell of Ca is projected on for the shares, and not for the counts.", "The d shells of Ca and La are wide enough to take in part of the neighbours' states, so their weight in the filled states and at the Fermi level can be too high.", "The f shell of La is empty in the free atom, so its count is mixed in from other states, and its weight in the filled states and at the Fermi level depends much on the projection."], "caution": "The crystal's structure or ground state is in some doubt; see the notes after the results.", "structure": {"cell": {"a": 4.02, "c": 21.849}, "sites": [["Ca", "3a", 0, 0, 0], ["La", "3a", 0, 0, 0.1699], ["Ni", "3a", 0, 0, 0.4218], ["Ni", "3a", 0, 0, 0.7554]], "relaxed_in": "r²SCAN+rVV10", "starting_structure": "a calculated one from the Alexandria database"}, "values": {"filled_shells": {"La 5d": {"electrons_per_atom": 2.3, "centre_eV": -1.97, "lower_mark_eV": -3.8, "upper_mark_eV": -0.3}, "La 4f": {"electrons_per_atom": 0.2, "centre_eV": -1.92, "lower_mark_eV": -3.3, "upper_mark_eV": -0.4}, "Ni 3d": {"electrons_per_atom": 8.9, "centre_eV": -2.11, "lower_mark_eV": -3.2, "upper_mark_eV": -0.9}}, "states_at_the_fermi_level_per_eV_per_atom": 0.7, "mean_states_per_eV_per_atom_in_ranges_from_the_fermi_level": {"−1.5 to 0 eV": 1.17, "−0.3 to 0 eV": 0.69, "0 to 0.3 eV": 0.88, "0 to 1.5 eV": 1.03}, "shares_at_the_fermi_level_percent": {"Ni 3d": 48, "La 5d": 22, "Ca 3d": 11, "La 4f": 2, "the rest": 17}, "states_at_the_fermi_level_per_eV_per_atom_of_its_element": {"Ca 3d": 0.31, "La 5d": 0.62, "La 4f": 0.047, "Ni 3d": 0.67}}, "ground_state": {"method": "r²SCAN+rVV10", "program": "our DFT code", "energy_above_hull_meV_per_atom": 53, "magnetic_order": "antiferromagnetic", "kind_of_order_is_decided_in_this_method": false}, "notes_on_the_results": {"notes": ["Within 1.5 eV of the Fermi level the density of states, per eV and atom and averaged over about 0.1 eV, is highest (1.95) at −1.05 eV. Within 1.5 eV of the Fermi level it is lowest (0.55) at −0.35 eV.", "The remaining notes are on the crystal's structure and ground state.", "The magnetic order is undecided, since the lowest states are too close to rank with confidence. DFT often gives a metal weak moments that the real one lacks, so this one's may not be real."]}, "run_times": {"this_property": ["Our DFT code, r²SCAN+rVV10 single point with density of states, 2 runs (8 atoms, 10×10×10 k-mesh, 19×19×19 k-mesh for the density of states, spin-polarised): 5.2 to 7.9 min each on 16 vCPUs.", "Of these, the runs added for the analysis of the shells (methods run: r²SCAN+rVV10) used 2.1 vCPU-hours.", "Of these, the runs added for the analysis of the Fermi level (methods run: r²SCAN+rVV10) used 83 vCPU-minutes.", "A calculation may also rest on runs that weren't added for it."]}}